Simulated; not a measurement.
{"formula": "GaAl4Sb5", "space_group": "Imm2", "property": "Seebeck coefficient against doping and temperature", "of": {"carriers": "electrons"}, "method": {"name": "Boltzmann equation at a constant relaxation time, on HSE06's bands with spin–orbit coupling, as our own script fitted them to its levels and r²SCAN's", "program": "The DFT code and BoltzTraP2 26.3.1", "known_error": "In our only tests with gaps over 1 eV in r²SCAN, on three oxides and TiCoSb, whose gaps reach 2.2 eV, it fell short of all 14 measured coefficients, typically by a third. Our checks add no k-points between the lines that a note describes, so a value can occasionally be off by several times what they show, above all where many bands cross near an edge, as in a supercell."}, "notes": ["Each mass is that of one parabolic band with as many electrons and the same conductivity or Seebeck coefficient.", "The values without an axis are for grains of all orientations side by side.", "While one sign of carrier conducts, the coefficient depends on how the relaxation time changes with energy, and not on its length. The second set of values has scattering in proportion to the density of states, which in doped crystals missed measurements by more, nearly always falling short, and sometimes had the wrong sign.", "Doping only moves the Fermi level in the static crystal's bands, which is crude at 10²¹ per cm³. Phonon drag and polarons are left out, and whether the crystal can be so doped or so heated isn't calculated.", "The remaining notes are on the crystal's structure and ground state.", "The gap in r²SCAN+rVV10 is typically 20 to 30% too narrow, by our tests.", "With spin–orbit coupling a gap in r²SCAN+rVV10 is usually too narrow, so it needn't be nearer the real one than the gap without."], "values": {"net_doping_per_cm3": [1e+18, 1e+19, 1e+20, 1e+21], "seebeck_coefficient_microvolt_per_K": {"300 K": [-467, -279, -127, -49], "600 K": [-597, -401, -220, -90], "900 K": [-670, -472, -282, -123]}, "seebeck_coefficient_with_scattering_by_density_of_states_microvolt_per_K": {"300 K": [-355, -174, -60, -27], "600 K": [-488, -294, -127, -48], "900 K": [-567, -371, -188, -69]}, "seebeck_coefficient_by_axis_microvolt_per_K": {"a": {"300 K": [-464, -276, -123, -49], "600 K": [-592, -396, -215, -88], "900 K": [-665, -468, -277, -122]}, "b": {"300 K": [-495, -304, -144, -49], "600 K": [-620, -423, -237, -93], "900 K": [-684, -487, -294, -126]}, "c": {"300 K": [-458, -270, -121, -49], "600 K": [-590, -394, -215, -91], "900 K": [-665, -468, -278, -122]}}, "conductivity_over_relaxation_time_1e18_per_ohm_m_s": {"300 K": [0.11, 1.1, 9.9, 71], "600 K": [0.094, 0.93, 8.8, 69], "900 K": [0.082, 0.81, 7.9, 67]}, "conductivity_over_relaxation_time_by_axis_1e18_per_ohm_m_s": {"a": {"300 K": [0.17, 1.6, 14, 93], "600 K": [0.13, 1.3, 12, 91], "900 K": [0.11, 1.1, 11, 87]}, "b": {"300 K": [0.061, 0.62, 6.4, 56], "600 K": [0.062, 0.62, 6.1, 55], "900 K": [0.059, 0.59, 5.8, 53]}, "c": {"300 K": [0.12, 1.1, 9.4, 63], "600 K": [0.089, 0.88, 8.1, 62], "900 K": [0.075, 0.75, 7.2, 60]}}, "undoped_seebeck_coefficient_microvolt_per_K": {"600 K": -220, "900 K": -144}, "undoped_seebeck_coefficient_with_scattering_by_density_of_states_microvolt_per_K": {"600 K": 221, "900 K": 248}, "undoped_seebeck_coefficient_by_axis_microvolt_per_K": {"a": {"600 K": -442, "900 K": -288}, "b": {"600 K": 71, "900 K": 13}, "c": {"600 K": -186, "900 K": -102}}, "undoped_conductivity_over_relaxation_time_1e18_per_ohm_m_s": {"600 K": 1.1e-05, "900 K": 0.0019}, "undoped_conductivity_over_relaxation_time_by_axis_1e18_per_ohm_m_s": {"a": {"600 K": 1.4e-05, "900 K": 0.0023}, "b": {"600 K": 9.1e-06, "900 K": 0.0016}, "c": {"600 K": 1.1e-05, "900 K": 0.0018}}, "undoped_carriers_of_each_sign_per_cm3": {"600 K": 67000000000000.0, "900 K": 1.3e+16}, "fermi_level_above_the_conduction_band_bottom_eV": {"300 K": [-0.06, 0.0, 0.09, 0.28], "600 K": [-0.21, -0.08, 0.05, 0.26], "900 K": [-0.38, -0.2, -0.01, 0.24]}, "conductivity_mass_in_electron_masses": {"300 K": [0.25, 0.25, 0.28, 0.4], "600 K": [0.3, 0.3, 0.32, 0.41], "900 K": [0.35, 0.35, 0.36, 0.42]}, "seebeck_mass_in_electron_masses": {"300 K": [0.82, 0.86, 1.0, 1.6], "600 K": [1.1, 1.1, 1.2, 1.6], "900 K": [1.3, 1.3, 1.4, 1.5]}, "highest_power_factor_over_relaxation_time_1e10_W_per_m_K2_s": {"300 K": 18, "600 K": 58, "900 K": 100}, "doping_at_that_power_factor_per_cm3": {"300 K": 6e+20, "600 K": 6e+20, "900 K": 8e+20}, "seebeck_coefficient_at_that_power_factor_microvolt_per_K": {"300 K": -61, "600 K": -112, "900 K": -137}, "with_a_coefficient_of_at_least_100_microvolt_per_K": {"highest_power_factor_over_relaxation_time_1e10_W_per_m_K2_s": {"300 K": 16}, "doping_at_that_power_factor_per_cm3": {"300 K": 2e+20}, "seebeck_coefficient_at_that_power_factor_microvolt_per_K": {"300 K": -101}}, "gap_of_these_bands_eV": 1.38}, "structure": {"cell": {"a": 4.35, "b": 21.729, "c": 6.142}, "sites": [["Ga", "2a", 0, 0, 0], ["Al", "4d", 0, 0.1996, 0.0005], ["Al", "4d", 0, 0.4004, 0.0001], ["Sb", "2b", 0, 0.5, 0.7476], ["Sb", "4d", 0, 0.0994, 0.7503], ["Sb", "4d", 0, 0.2999, 0.7506]], "relaxed_in": "r²SCAN+rVV10", "starting_structure": "a calculated one from the Materials Project"}, "ground_state": {"method": "r²SCAN+rVV10", "program": "dft", "energy_above_hull_meV_per_atom": 1, "magnetic_order": "none"}, "notes_on_the_results": {"notes": ["The bands are r²SCAN's, corrected by a fit to HSE06's own levels at 39 k-points. Near the edges the fit misses a point that is left out of it by about 6 meV, on average.", "The bands have a gap of 1.38 eV, against a gap of 1.10 eV in r²SCAN with spin–orbit coupling.", "Within 0.3 eV of their bottom, the conduction bands have minima at a point near k = (0, 0.01, 0.42) (2 valleys), at a point near k = (0.4, 0, 0) (2 valleys, 0.03 eV higher), at a point near k = (0, 0.99, 0.18) (2 valleys, 0.06 eV higher), at the zone-boundary point k = (0.5, 0, 0.5) (2 valleys, 0.14 eV higher) and further off at other points. Here k is in the reciprocal axes of the conventional cell. Valleys with a barrier of under 15 meV between them count as one. Where two bands cross, the interpolation can make the crossing look like a valley.", "The sums count the calculated bands' states within 1.2 eV of the band edges, with BoltzTraP2's limit on the Fermi function's argument (fd._FD_XMAX) set to 60. For the second set, our script finds the mean squared velocity at each energy in bins of 0.005 meV, on up to eight randomly shifted k-meshes.", "BoltzTraP2 interpolated the bands from 801 k-points that symmetry leaves distinct, and misses further points near the edges by about 1 meV. The crystal's lattice planes lie up to 10.9 Å apart, so each k-point near a band edge was put on a line of 16 across the zone, at right angles to those planes. As a check, the sums were repeated with lines of half as many, and with a Fourier series that is smoother from one line to the next, each time with other random shifts. That changes the given tables of Seebeck coefficients and conductivities by 3% or less, with a coefficient's size taken as at least 86 μV/K and at most 500.", "The undoped values hang on the gap, and the coefficient above all on the assumption that electrons and holes have the same relaxation time. At 600 and 900 K the two sets disagree even in its sign, so the bands alone don't settle it. At 600 and 900 K they hold only for a perfect crystal, since a real one's defects can outnumber so few carriers. At 300 K so few carriers cross the gap that they aren't given.", "The highest power factor is sought among the dopings of 10¹⁷ to 10²¹ per cm³ that give the coefficient the carriers' own sign, and leave the Fermi level within 0.5 eV of the gap. At 300 K its coefficient is under 100 μV/K in size, so the carriers' own conduction of heat would leave a poor thermoelectric."]}, "run_times": {"this_property": ["r²SCAN single point, 2 runs (10 atoms): 7 s (36 k-points) and 18 s (200 k-points) on 4 vCPUs (Intel Xeon).", "r²SCAN single point with band energies, 3 runs (10 atoms, 36 k-points): from 9 s (bands at 10 k-points) to 20 s (bands at 62 k-points) on 4 vCPUs (Intel Xeon), summing to 43 s.", "r²SCAN+SOC single point with band energies, 12 runs (10 atoms, 36 k-points): from 7 s (bands at 12 k-points) to 2.8 min (bands at 122 k-points) on 16 vCPUs, summing to 13 min.", "Gaussian-process model of a hybrid's correction to the bands, 3 runs: 1 to 2 s each on 4 vCPUs (AMD EPYC), summing to 5 s.", "HSE06+SOC single point with band energies, 2 runs (10 atoms, 15 k-points, light settings): 4.2 min (bands at 15 k-points) and 12 min (bands at 18 k-points) on 16 vCPUs (Intel Xeon).", "BoltzTraP2, band interpolation and Boltzmann transport, 3 runs (10 atoms, 22 bands): from 70 s to 2.0 min (both of those: 801 irreducible k-points) on 4 vCPUs (AMD EPYC), summing to 4.7 min.", "BoltzTraP2, band interpolation and search for valleys (10 atoms, 22 bands, 318 irreducible k-points): 23 s on 4 vCPUs (AMD EPYC).", "Together these used 8.1 vCPU-hours."]}}